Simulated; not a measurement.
{"property": "formation energy and charge levels of a defect in a 2D semiconductor or insulator", "host": "monolayer WS₂ (2H) under 4% biaxial tension", "formula": "WS2", "defect": "N on a site of S", "symbol": "N_S", "series": ["Atoms on a site of S, in monolayer WS₂ under 4% biaxial tension, with what is put in changing", "N_S in monolayer WS₂, with the biaxial strain changing"], "method": "Plane-wave PAW DFT in our DFT code, on a free-standing monolayer that repeats only in its plane, with no symmetry and no vibrations. r²SCAN+rVV10 made 57 rough relaxations in a cell of 48 sites at one k-point, from different sites, remade bonds, random moves and net spins, and from the lowest neutral shapes among 120 relaxations in the learned potential PET-MAD and in another. r²SCAN+rVV10 relaxed the lowest few at each charge in the main cell of 108 sites at Γ, and HSE06, which has no dispersion here, relaxed the lowest few of those, and each charge's shape at the next. r²SCAN+rVV10 also tried HSE06's lowest. rev-vdW-DF2 relaxed only r²SCAN+rVV10's lowest, or failing that HSE06's. Each of these three functionals has its own lattice, which is strained and held. Forces were brought under 0.025 eV/Å. The charges from −2 to +2 were tried. The screened hybrid is a single point on HSE06's structure. It is r²SCAN with a share of exact exchange that follows the sheet's calculated screening, from 6% at short range to 100% at long range. Spin–orbit coupling is only in the values that name it, which are single points with any moment along the normal. Each listed charge's lowest state in the main cell was tested by our DFT code's search for lower electronic states. A charged cell is corrected to a lone defect by our own form of the dielectric-slab correction (after Komsa and others, Phys. Rev. X 4, 031044), with r²SCAN+rVV10's static polarisabilities and the far atoms' potentials.", "lab_check_and_known_error": "This kind missed its lab check for levels, sites and ionisation energies, and passed it for the type of doping. The levels were measured by tunnelling in Mo and W dichalcogenides on substrates, while these sheets are free, and are themselves uncertain by 0.1 to 0.35 eV. With spin–orbit shifts added, HSE06's one-electron levels missed 21 measured depths by 0.30 eV on average (14% of the gap, against a mark of 10%), mostly by being shallower, and ordered 87% of clearly different pairs rightly. Its charge transition levels missed 12 by 0.29 eV (15%), the screened hybrid's by 0.27 (14%), and both ordered only 55% rightly. HSE06 had the measured type of doping in 24 of 26 cases, and the site, shape or spin in 10 of 14, some of them measured on thicker crystals, and two hosts' ionisation energies missed by 3% on average. Before doubtful measurements were set aside those were 25 of 29, 10 of 15 and, for three hosts, 6%. No formation energy was checked against a measurement. In r²SCAN+rVV10, and mostly in Mo and W dichalcogenides, a cell about twice as large moved formation energies and levels by 0.02 eV on average (under 1% of the mean energy or gap), though a shallow carrier's can move by 0.2. In that functional VASP repeated 49 formation energies to 0.02 eV on average (0.7% of their mean size), and 99 levels to under 0.01 eV (0.3% of the gap). In 59 cases from across this kind, a search with three times the starts found an HSE06 state that was over 0.1 eV lower (4% of a typical gap) at 10 of 195 charges, by up to 0.85 eV, though at none in a Mo or W dichalcogenide.", "definitions": "A defect counts as named while its guests stay near their sites and no other atom leaves its own by most of a bond. Other defects of the same atoms, such as swaps, weren't searched in full. Charge transition levels are thermodynamic, between the lowest shapes and spins found at each charge, and include the weakly screened energy of charging a sheet in vacuum. Of the band gaps, only the screened hybrid's and G₀W₀'s have that energy too, so a level just beyond another method's edge (a negative depth) can be inside a free sheet's gap. The screened hybrid's depths can be a few tenths of an eV too large, as its gap is mostly wider than G₀W₀'s and lacks spin–orbit coupling. A substrate or a dielectric would narrow the gap, and make donors and acceptors shallower. A carrier spreads over the cell if its mean weight on the outer half of the atoms is over 60% of that on all. A charge that is only such a carrier isn't counted, and a method that doesn't hold a charge has no value for its levels. A defect that is positive at mid-gap acts as a donor, and one that is negative as an acceptor, while a neutral one may still be a deep trap. There two charges are given where a level lies within 0.1 eV, and a neutral defect's spread carrier counts as given up. The screening length is 2π times the in-plane polarisability. One-electron levels are Kohn–Sham eigenvalues above that method's valence band, aligned by the far atoms with no charge correction. They're among the ten bands on either side of the last filled one, less those that spread over the cell. Without spin or spin–orbit coupling each holds two electrons. HSE06's solid reservoirs have r²SCAN+rVV10's cells, which are scaled to its own minimum unless they hold layers, chains or molecules. In a limit that is rich in one of the host's elements, the monolayer sets the other's, and no further compound is considered. A method in which the monolayer is unstable against its elements has no such limits. Heights count from the bent sheet, and nearest atoms are in Å from the defect's middle, with z along the normal. Moments are Hirshfeld's. A small v is a vacancy.", "notes": ["At the charge +2, r²SCAN+rVV10 didn't hold a further hole at the defect.", "At the charge -2, r²SCAN+rVV10 didn't hold a further electron at the defect."], "host_values": {"lattice_constants_Å": {"HSE06": [3.285], "r²SCAN+rVV10": [3.297], "rev-vdW-DF2": [3.3]}, "bonds_in_HSE06_Å": {"W–S": [2.43]}, "band_gap_eV": {"HSE06": 1.38, "screened hybrid": 1.91, "r²SCAN+rVV10": 1.02, "rev-vdW-DF2": 1.01, "r²SCAN+rVV10 with spin–orbit coupling": 0.99}, "valence_band_from_the_vacuum_eV": {"HSE06": -5.89, "screened hybrid": -6.17, "r²SCAN+rVV10": -5.69, "rev-vdW-DF2": -5.74, "r²SCAN+rVV10 with spin–orbit coupling": -5.67}, "static_screening_length_in_r²SCAN+rVV10_Å": 41.2, "formation_energy_eV_per_formula_unit": {"HSE06": -2.58, "r²SCAN+rVV10": -2.39, "rev-vdW-DF2": -2.34}}, "formation_energy_when_neutral_eV": {"from N₂ gas and α-S": {"HSE06": 2.31, "r²SCAN+rVV10": 1.91, "rev-vdW-DF2": 1.81}, "on the two limits": "They are lower bounds, since a guest's own compounds with the host's elements may form first, which can raise them by several eV.", "W-rich, with N from N₂ gas": {"HSE06": 1.02, "r²SCAN+rVV10": 0.71, "rev-vdW-DF2": 0.64}, "S-rich, with N from N₂ gas": {"HSE06": 2.31, "r²SCAN+rVV10": 1.91, "rev-vdW-DF2": 1.81}}, "charge_with_the_Fermi_level_at_mid_gap": {"HSE06": "0", "screened hybrid": "0", "r²SCAN+rVV10": "0", "rev-vdW-DF2": "0"}, "charges_stable_within_the_gap": {"HSE06": [0, -1], "screened hybrid": [1, 0, -1]}, "charge_transition_levels": [{"transition": "(+1/0)", "from_the_vacuum_eV": {"HSE06": -5.99, "screened hybrid": -5.98, "r²SCAN+rVV10": -5.85, "rev-vdW-DF2": -5.89, "r²SCAN+rVV10 with spin–orbit coupling": -5.84}, "above_the_valence_band_eV": {"HSE06": -0.11, "screened hybrid": 0.19, "r²SCAN+rVV10": -0.16, "rev-vdW-DF2": -0.15, "r²SCAN+rVV10 with spin–orbit coupling": -0.16}, "below_the_conduction_band_eV": {"HSE06": 1.49, "screened hybrid": 1.72, "r²SCAN+rVV10": 1.18, "rev-vdW-DF2": 1.16, "r²SCAN+rVV10 with spin–orbit coupling": 1.15}}, {"transition": "(0/-1)", "from_the_vacuum_eV": {"HSE06": -5.07, "screened hybrid": -5.07, "r²SCAN+rVV10": -5.01, "rev-vdW-DF2": -5.06, "r²SCAN+rVV10 with spin–orbit coupling": -5.01}, "above_the_valence_band_eV": {"HSE06": 0.81, "screened hybrid": 1.09, "r²SCAN+rVV10": 0.68, "rev-vdW-DF2": 0.67, "r²SCAN+rVV10 with spin–orbit coupling": 0.66}, "below_the_conduction_band_eV": {"HSE06": 0.57, "screened hybrid": 0.81, "r²SCAN+rVV10": 0.34, "rev-vdW-DF2": 0.33, "r²SCAN+rVV10 with spin–orbit coupling": 0.32}}], "agreement_of_the_methods": "HSE06, r²SCAN+rVV10 and rev-vdW-DF2 agree on the sign of the formation energy from the elements, and span 0.50 eV, or 22% of the largest. HSE06, screened hybrid, r²SCAN+rVV10 and rev-vdW-DF2 agree on its charge at mid-gap. From the vacuum, the 4 functionals' (+1/0) levels span 0.14 eV, or 10% of HSE06's gap. From the vacuum, the 4 functionals' (0/-1) levels span 0.06 eV, or 4% of HSE06's gap.", "states": [{"charge": 1, "method": "HSE06", "net_spin_μB": 0, "structure": "One N lies 0.61 Å inwards from a site of S, with 3 W at 2.01 Å.", "Bader_charges_e": ["N -1.28"], "one_electron_levels_in_the_gap_eV": {"HSE06": ["0.38: empty, 54% on W, 36% on S, 10% on N"], "r²SCAN+rVV10 with spin–orbit coupling": ["0.21 (×2): empty"]}, "charge_correction_eV": 0.69, "nearest_atoms": ["N 0.00 0.00 0.87", "W 1.54 0.89 -0.07", "W 0.00 -1.78 -0.07", "W -1.54 0.89 -0.07", "S 0.00 0.00 -1.76", "S -1.61 2.80 1.47", "S -3.23 0.00 1.47", "S 1.62 -2.80 1.47", "S 3.23 0.00 1.47", "S 1.61 2.80 1.47", "S -1.62 -2.80 1.47"]}, {"charge": 0, "method": "HSE06", "net_spin_μB": 1, "structure": "One N lies 0.58 Å inwards from a site of S, with 3 W at 2.02 Å.", "largest_moments_μB": ["N 0.23", "W 0.06", "W 0.06", "W 0.06", "W 0.06", "W 0.06", "W 0.06"], "Bader_charges_e": ["N -1.28"], "one_electron_levels_in_the_gap_eV": {"HSE06": ["0.61: down, empty, 49% on W, 36% on S, 15% on N"], "r²SCAN+rVV10 with spin–orbit coupling": ["0.15: filled", "0.33: empty"]}, "nearest_atoms": ["N 0.00 0.00 0.89", "W 0.00 -1.78 -0.07", "W -1.54 0.89 -0.07", "W 1.54 0.89 -0.07", "S 0.00 0.00 -1.75", "S -1.61 2.79 1.48", "S 1.61 -2.79 1.48", "S 3.22 0.00 1.48", "S 1.61 2.79 1.48", "S -3.22 0.00 1.48", "S -1.61 -2.79 1.48"]}, {"charge": -1, "method": "HSE06", "net_spin_μB": 0, "structure": "One N lies 0.53 Å inwards from a site of S, with 3 W at 2.03 Å.", "Bader_charges_e": ["N -1.32"], "one_electron_levels_in_the_gap_eV": {"HSE06": ["0.32: filled, 53% on W, 36% on S, 11% on N"], "r²SCAN+rVV10 with spin–orbit coupling": ["0.30 (×2): filled"]}, "charge_correction_eV": 0.74, "nearest_atoms": ["N 0.00 0.00 0.93", "W 1.53 0.88 -0.07", "W 0.00 -1.76 -0.07", "W -1.53 0.88 -0.07", "S 0.00 0.00 -1.76", "S 1.60 -2.79 1.48", "S 3.21 0.01 1.48", "S 1.61 2.78 1.48", "S -3.21 0.01 1.48", "S -1.61 2.78 1.48", "S -1.60 -2.79 1.48"]}], "run_times": ["r²SCAN+rVV10 single point in our DFT code (48 atoms): 14 s on 4 vCPUs (AMD EPYC).", "r²SCAN+rVV10 rough relaxations of the search, up to eight in turn, in our DFT code, 14 runs (48 atoms): 22 to 1,070 s each on 4 vCPUs (AMD EPYC, Intel Xeon).", "relaxations with a learned potential, and not DFT (48 atoms): 2 s on one shared H100.", "relaxations with the learned potential PET-MAD, and not DFT (48 atoms): 65 s on 16 vCPUs (Intel Xeon).", "r²SCAN+rVV10 single point in our DFT code, 5 runs (108 atoms): 39 to 145 s each on 16 vCPUs (AMD EPYC, Intel Xeon, Intel Xeon 6975P-C).", "r²SCAN+rVV10 relaxation in our DFT code, 5 runs (108 atoms): 100 to 156 s each on 16 vCPUs (AMD EPYC, Intel Xeon).", "HSE06 single point in our DFT code (108 atoms): 418 s on 16 vCPUs (AMD EPYC 9755).", "HSE06 relaxation in our DFT code, 3 runs (108 atoms): 145 to 449 s each on 16 vCPUs (AMD EPYC, Intel Xeon, Intel Xeon 6975P-C).", "HSE06 search for a lower electronic state in our DFT code, 3 runs (108 atoms): 41 to 60 s each on one H100.", "r²SCAN+rVV10 search for a lower electronic state in our DFT code, 3 runs (108 atoms): 294 to 464 s each on 16 vCPUs (AMD EPYC, Intel Xeon 6975P-C).", "screened hybrid single point in our DFT code (108 atoms): 24 s on one H100.", "screened hybrid single point with a search for a lower electronic state in our DFT code, 3 runs (108 atoms): 42 to 91 s each on one H100.", "rev-vdW-DF2 single point in our DFT code (108 atoms): 26 s on 16 vCPUs (AMD EPYC).", "rev-vdW-DF2 relaxation with a search for a lower electronic state in our DFT code, 3 runs (108 atoms): 57 to 391 s each on 16 vCPUs (AMD EPYC, Intel Xeon).", "r²SCAN+rVV10 spin–orbit single point in our DFT code (108 atoms): 14 s on one H100.", "r²SCAN+rVV10 spin–orbit single point with a search for a lower electronic state in our DFT code, 3 runs (108 atoms): 18 to 34 s each on one H100."]}